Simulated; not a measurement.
{"formula": "GeOSe", "space_group": "Cc", "property": "Bader charges", "method": {"name": "r²SCAN, with Bader's analysis of the density", "program": "our DFT code", "known_error": "In our tests on over 100 crystals, our DFT code's and VASP's mean charges of an element differed by 0.01 e in the median, and by about 0.3 e at most, in perchlorates, where our DFT code's match a calculation with all the electrons."}, "notes": ["A Bader charge is not an oxidation state: in a salt it's usually smaller, and in an alloy it also counts how the atoms share the space.", "Our own script averages the atoms' charges, and gives any maximum of the density on a bond between two like atoms of a non-metal or metalloid to those atoms.", "The remaining notes are on the crystal's structure and ground state.", "The gap in r²SCAN is typically 20 to 30% too narrow, by our tests."], "structure": {"cell": {"a": 7.622, "b": 8.489, "c": 5.166, "beta": 126.58}, "sites": [["Ge", "4a", 0, 0.1114, 0], ["O", "4a", 0.0759, 0.0572, 0.7496], ["Se", "4a", 0.1181, 0.3605, 0.2353]], "relaxed_in": "r²SCAN", "starting_structure": "a calculated one from the Alexandria database"}, "values": {"mean_charges_e": {"Ge": 1.77, "O": -1.24, "Se": -0.53}, "mean_basin_volumes_Å3": {"Ge": 12.1, "O": 18.5, "Se": 35.3}}, "ground_state": {"method": "r²SCAN", "program": "our DFT code", "energy_above_hull_meV_per_atom": 122, "magnetic_order": "none"}, "notes_on_the_results": {"notes": ["The remaining notes are on the crystal's structure and ground state.", "Another structure of this formula, one from Alexandria in space group P2_1/c, whose strongest bonds, judged by their lengths, form layers, lies 48 meV per atom below the crystal."]}, "run_times": {"this_property": ["Our DFT code, r²SCAN single point with Bader charges (6 atoms, 294 k-points): 29 s on 4 vCPUs (Intel Xeon)."]}}